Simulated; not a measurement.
{"formula": "Ag2GaAlTe4", "space_group": "I-4", "property": "Seebeck coefficient against doping and temperature", "of": {"carriers": "electrons"}, "method": {"name": "Boltzmann equation at a constant relaxation time, on HSE06's bands with spin–orbit coupling, as our own script fitted them to its levels and r²SCAN's", "program": "The DFT code and BoltzTraP2 26.3.1"}, "notes": ["BoltzTraP2 interpolated the bands from 245 k-points that symmetry leaves distinct, and misses further points near the edges by about 1 meV.", "Each mass is that of one parabolic band with as many electrons and the same conductivity or Seebeck coefficient.", "The values without an axis are for grains of all orientations side by side.", "While one sign of carrier conducts, the coefficient depends on how the relaxation time changes with energy, and not on its length. The second set of values has scattering in proportion to the density of states, which in doped crystals missed measurements by more, nearly always falling short, and sometimes had the wrong sign.", "Doping only moves the Fermi level in the static crystal's bands, which is crude at 10²¹ per cm³. Phonon drag and polarons are left out, and whether the crystal can be so doped or so heated isn't calculated.", "The remaining notes are on the crystal's structure and ground state.", "r²SCAN+rVV10 puts Cu's and Ag's filled d levels too high, so such a compound's gap is typically 0.6 to 1.1 eV too narrow, and can close.", "With spin–orbit coupling a gap in r²SCAN+rVV10 is usually too narrow, so it needn't be nearer the real one than the gap without."], "caution": "Some of these results are doubtful; see the notes after them.", "structure": {"cell": {"a": 6.339, "c": 12.021}, "sites": [["Ag", "2a", 0, 0, 0], ["Ag", "2c", 0, 0.5, 0.25], ["Ga", "2b", 0, 0, 0.5], ["Al", "2d", 0, 0.5, 0.75], ["Te", "8g", 0.2305, 0.25, 0.6254]], "relaxed_in": "r²SCAN+rVV10", "starting_structure": "a calculated one from the Open Quantum Materials Database"}, "values": {"net_doping_per_cm3": [1e+18, 1e+19, 1e+20, 1e+21], "seebeck_coefficient_microvolt_per_K": {"300 K": [-235, -88, -61, null], "600 K": [-354, -189, -112, null], "900 K": [-466, -285, -161, null]}, "seebeck_coefficient_with_scattering_by_density_of_states_microvolt_per_K": {"300 K": [-182, -39, 8, null], "600 K": [-266, -88, 21, null], "900 K": [-340, -151, -6, null]}, "seebeck_coefficient_by_axis_microvolt_per_K": {"a": {"300 K": [-235, -88, -63, null], "600 K": [-356, -192, -117, null], "900 K": [-472, -291, -169, null]}, "c": {"300 K": [-234, -86, -57, null], "600 K": [-350, -184, -101, null], "900 K": [-453, -271, -142, null]}}, "conductivity_over_relaxation_time_1e18_per_ohm_m_s": {"300 K": [0.2, 1.8, 10, null], "600 K": [0.17, 1.5, 9.4, null], "900 K": [0.12, 1.1, 7.7, null]}, "conductivity_over_relaxation_time_by_axis_1e18_per_ohm_m_s": {"a": {"300 K": [0.2, 1.8, 11, null], "600 K": [0.17, 1.5, 9.7, null], "900 K": [0.12, 1.1, 8.1, null]}, "c": {"300 K": [0.21, 1.8, 9.9, null], "600 K": [0.17, 1.5, 8.7, null], "900 K": [0.11, 1.1, 6.9, null]}}, "undoped_seebeck_coefficient_microvolt_per_K": {"900 K": -389}, "undoped_seebeck_coefficient_with_scattering_by_density_of_states_microvolt_per_K": {"900 K": -771}, "undoped_seebeck_coefficient_by_axis_microvolt_per_K": {"a": {"900 K": -409}, "c": {"900 K": -349}}, "undoped_conductivity_over_relaxation_time_1e18_per_ohm_m_s": {"900 K": 0.00038}, "undoped_conductivity_over_relaxation_time_by_axis_1e18_per_ohm_m_s": {"a": {"900 K": 0.00039}, "c": {"900 K": 0.00038}}, "undoped_carriers_of_each_sign_per_cm3": {"900 K": 2300000000000000.0}, "fermi_level_above_the_conduction_band_bottom_eV": {"300 K": [0.0, 0.12, 0.3, null], "600 K": [-0.07, 0.07, 0.27, null], "900 K": [-0.19, 0.0, 0.22, null]}, "conductivity_mass_in_electron_masses": {"300 K": [0.14, 0.16, 0.27, null], "600 K": [0.17, 0.19, 0.3, null], "900 K": [0.24, 0.26, 0.37, null]}, "seebeck_mass_in_electron_masses": {"300 K": [0.13, 0.14, 0.45, null], "600 K": [0.17, 0.2, 0.45, null], "900 K": [0.27, 0.3, 0.49, null]}, "highest_power_factor_over_relaxation_time_1e10_W_per_m_K2_s": {"300 K": 3.9, "600 K": 12, "900 K": 23}, "doping_at_that_power_factor_per_cm3": {"300 K": 1e+20, "600 K": 2e+20, "900 K": 3e+20}, "seebeck_coefficient_at_that_power_factor_microvolt_per_K": {"300 K": -60, "600 K": -91, "900 K": -116}, "with_a_coefficient_of_at_least_100_microvolt_per_K": {"highest_power_factor_over_relaxation_time_1e10_W_per_m_K2_s": {"300 K": 1.4, "600 K": 12}, "doping_at_that_power_factor_per_cm3": {"300 K": 4e+18, "600 K": 1e+20}, "seebeck_coefficient_at_that_power_factor_microvolt_per_K": {"300 K": -130, "600 K": -101}}, "gap_of_these_bands_eV": 1.46}, "ground_state": {"method": "r²SCAN+rVV10", "program": "dft", "energy_above_hull_meV_per_atom": 1, "magnetic_order": "none"}, "notes_on_the_results": {"notes": ["The bands are r²SCAN's, corrected by a fit to HSE06's own levels at 35 k-points. Near the edges the fit misses a point that is left out of it by about 2 meV, on average.", "The bands have a gap of 1.46 eV, against a gap of 1.05 eV in r²SCAN with spin–orbit coupling.", "Within 0.3 eV of their bottom, the conduction bands have minima at Γ (one valley) and at the zone-boundary point k = (0.5, 0.5, 0) (2 valleys, 0.22 eV higher). Here k is in the reciprocal axes of the conventional cell. Valleys with a barrier of under 15 meV between them count as one.", "The undoped values hang on the gap, and the coefficient above all on the assumption that electrons and holes have the same relaxation time. At 900 K they hold only for a perfect crystal, since a real one's defects can outnumber so few carriers. At 300 and 600 K the gap is too wide for the sums to give them.", "A null Seebeck coefficient at one doping is where the Fermi level would lie over 0.5 eV beyond the gap, which wasn't calculated.", "The highest power factor is sought among the dopings of 10¹⁷ to 10²¹ per cm³ that give the coefficient the carriers' own sign, and leave the Fermi level within 0.5 eV of the gap. At 300 and 600 K its coefficient is under 100 μV/K in size, so the carriers' own conduction of heat would leave a poor thermoelectric."], "on_the_method": {"known_error": "In our only tests with gaps over 1 eV in r²SCAN, on three oxides and TiCoSb, whose gaps reach 2.2 eV, it fell short of all 14 measured coefficients, typically by a third."}}, "run_times": {"this_property": ["r²SCAN single point, 2 runs (8 atoms): 11 s (36 k-points) and 14 s (144 k-points) on 4 vCPUs.", "r²SCAN single point with band energies, 2 runs (8 atoms, 36 k-points): 11 s (bands at 18 k-points) and 19 s (bands at 62 k-points) on 4 vCPUs (AMD EPYC).", "r²SCAN+SOC single point with band energies, 4 runs (8 atoms, 36 k-points): from 18 s (bands at 24 k-points) to 55 s (bands at 113 k-points) on 16 vCPUs (AMD EPYC), summing to 2.4 min.", "r²SCAN+SOC single point with band energies (8 atoms, 36 k-points, bands at 5 k-points): 19 s on 4 vCPUs (AMD EPYC).", "Gaussian-process model of a hybrid's correction to the bands, 3 runs: 1 to 2 s each on 4 vCPUs (AMD EPYC), summing to 4 s.", "HSE06+SOC single point with band energies, 2 runs (8 atoms, 16 k-points, light settings): 3.9 min (bands at 12 k-points) and 4.4 min (bands at 18 k-points) on 16 vCPUs (AMD EPYC).", "BoltzTraP2, band interpolation and Boltzmann transport (8 atoms, 10 bands, 245 irreducible k-points): 7 s on 4 vCPUs (AMD EPYC).", "BoltzTraP2, band interpolation and search for valleys (8 atoms, 10 bands, 245 irreducible k-points): 5 s on 4 vCPUs (AMD EPYC).", "Together these used 2.9 vCPU-hours."]}}